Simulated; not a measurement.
{"formula": "Sm2ThS5", "space_group": "Pnma", "property": "Bader charges", "method": {"name": "r²SCAN, with Bader's analysis of the density", "program": "our DFT code", "known_error": "In our tests on ten compounds of lanthanides with 4f in the core, our DFT code's charge on the lanthanide was 0.03 to 0.08 e higher than VASP's, and no other element's differed by more."}, "notes": ["Sites are numbered by element in the order of the structure's list, and are given only where an element's atoms differ by 0.05 e or more.", "A Bader charge is not an oxidation state: in a salt it's usually smaller, and in an alloy it also counts how the atoms share the space.", "Our own script averages the atoms' charges, and gives any maximum of the density on a bond between two like atoms of a non-metal or metalloid to those atoms.", "The values leave out spin–orbit coupling.", "The remaining notes are on the crystal's structure and ground state.", "Sm is calculated as trivalent, with its 4f electrons held in the core, so their moment and levels are left out. Its PAW file is pslibrary's, regenerated with an added f projector that was set by agreement with VASP.", "Sm's empty 4f level may really lie below the conduction band, and narrow the gap.", "The gap in r²SCAN is typically 20 to 30% too narrow, by our tests.", "The ground state's values with spin–orbit coupling are our DFT code's without it, plus the changes that VASP finds in r²SCAN, since our DFT code can't add it with our PAW files that hold 4f electrons in the core."], "structure": {"cell": {"a": 12.027, "b": 8.163, "c": 7.53}, "sites": [["Sm", "8d", 0.1791, 0.0013, 0.0139], ["Th", "4c", 0.4911, 0.25, 0.0777], ["S", "4c", 0.2179, 0.25, 0.2958], ["S", "4c", 0.3145, 0.25, 0.8246], ["S", "4c", 0.4993, 0.25, 0.4613], ["S", "8d", 0.1034, 0.0435, 0.6603]], "relaxed_in": "r²SCAN", "starting_structure": "a calculated one from the Materials Project"}, "values": {"mean_charges_e": {"Sm": 1.97, "Th": 2.36, "S": -1.26}, "charges_of_unlike_sites_e": {"S1": -1.3, "S2": -1.28, "S3": -1.29, "S4": -1.22}, "mean_basin_volumes_Å3": {"Sm": 17.8, "Th": 19.6, "S": 25.9}}, "ground_state": {"method": "r²SCAN", "program": "our DFT code", "energy_above_hull_meV_per_atom": 9, "magnetic_order_without_4f_moments": "none"}, "run_times": {"this_property": ["Our DFT code, r²SCAN single point with Bader charges (32 atoms, 75 k-points): 27 s on 16 vCPUs (AMD EPYC)."]}}